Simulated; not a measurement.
{"material": "amorphous Zr₀.₈Y₀.₂O₁.₉ on 4H-SiC", "family": "amorphous insulators on GaN and silicon carbide", "design": {"channel": "4H-SiC", "host": "Zr", "guest": "Y", "share": 0.2, "nitrogen": 0}, "what": "one periodic stack of amorphous Zr₀.₈Y₀.₂O₁.₉ and 4H-SiC(0001), with two interfaces", "formula": "Y6Zr24C120H24O69Si120", "method": "Quenched from the melt with the learned potential PET-MAD, and partly relaxed in r²SCAN with the channel's inner planes held. The barriers use this stack's line-up, HSE06 edges for the channel, and dielectric-dependent PBE0 edges for the vibrating glass. The channel is two mirrored halves, whose backs are capped with hydrogen and face each other across a gap.", "check_against_measurements": {"summary": "Barriers for holes were compared with 18 photoemission values from three groups, mostly of simple oxides on GaN. A change of insulator within one group's values was 0.63 eV off, against 1.03 eV for predicting no change, but among the metal oxides alone it was hardly better than predicting no change. Barriers for electrons failed the same check (1.6 eV off, no better than no change), and oxynitrides, the interface's own dipole and the other properties are unchecked.", "properties": {"barrier for holes": {"bar": "missed, with an error in a change of 0.63 eV, where 0.5 was allowed and predicting no change gives 1.03", "least_change_taken_as_resolved": "0.65 eV"}}, "failed": {"barrier for electrons": "an error in a change of 1.63 eV, against a bar of 0.50 and 1.60 for predicting no change"}}, "known_limit": "Against 12 measured cases on GaN and SiC, ten of this method's conduction edges were within about 0.8 eV, as often high as low. MgO's was about 3 eV too low, and that of an oxide of Al and Ti 1.5 eV too high. So a change in the barrier for electrons between insulators was no better than predicting none.", "caveats": ["By our own rule, a cell is partly crystallised if its cations' strongest Bragg peak is over half a perfect crystal's. Glassy ones have 0.15 to 0.4 of it, and some lie between.", "The hybrid's gaps of these glasses can miss those of real films by about 2 eV either way. Silica's is 9.9 eV against a measured 8.9 (Afanas'ev and Stesmans, 2000), and MgO's barriers on GaN are 2.3 eV for holes and 0.1 for electrons, against a measured 1.2 and 2.8 (Supardan and colleagues, 2019)."], "quench_ps": 13.8, "partly_crystallised": false, "strongest_bragg_peak_of_the_cations": 0.334, "barriers_ev": {"electrons": 0.353, "holes": 2.103}, "r2scan_gap_at_one_k_point_ev": 3.014, "largest_force_left_ev_angstrom": 0.095, "structure_from_learned_potential": {"lattice_angstrom": [[9.228, 5.328, 0.0], [-9.228, 5.328, 0.0], [0.0, 0.0, 44.027]], "sites_fractional": [["Si", 0.996, 0.4966, 0.6231], ["Si", 0.1631, 0.8347, 0.6227], ["Si", 0.9971, 0.0005, 0.6222], ["Si", 0.1601, 0.3311, 0.6231], ["Si", 0.3332, 0.6686, 0.623], ["Si", 0.3343, 0.1681, 0.622], ["Si", 0.4935, 0.5003, 0.6227], ["Si", 0.6655, 0.8343, 0.6222], ["Si", 0.4968, 0.9976, 0.6222], ["Si", 0.6661, 0.3366, 0.623], ["Si", 0.8333, 0.6643, 0.6226], ["Si", 0.8314, 0.1655, 0.6227], ["C", 0.1646, 0.6668, 0.6096], ["C", 0.3314, 0.9997, 0.608], ["C", 0.166, 0.1673, 0.6088], ["C", 0.328, 0.4995, 0.6086], ["C", 0.4983, 0.8329, 0.6077], ["C", 0.4992, 0.3359, 0.6083], ["C", 0.665, 0.6653, 0.6094], ["C", 0.8313, 1.0, 0.6078], ["C", 0.6638, 0.167, 0.6093], ["C", 0.8324, 0.4994, 0.6079], ["C", 0.9971, 0.8329, 0.608], ["C", 0.9969, 0.3321, 0.6079], ["Si", 0.1663, 0.6666, 0.5659], ["Si", 0.3329, 0.9998, 0.5653], ["Si", 0.1665, 0.1669, 0.5656], ["Si", 0.3322, 0.4998, 0.5655], ["Si", 0.4995, 0.8332, 0.5652], ["Si", 0.5001, 0.334, 0.5654], ["Si", 0.6665, 0.6662, 0.5657], ["Si", 0.833, 0.0, 0.5652], ["Si", 0.6662, 0.1668, 0.5658], ["Si", 0.8332, 0.4998, 0.5653], ["Si", 0.9994, 0.8331, 0.5653], ["Si", 0.9995, 0.3331, 0.5654], ["C", 0.1667, 0.5, 0.5511], ["C", 0.3333, 0.8333, 0.5511], ["C", 0.1667, 1.0, 0.5511], ["C", 0.3333, 0.3333, 0.5511], ["C", 0.5, 0.6667, 0.5511], ["C", 0.5, 0.1667, 0.5511], ["C", 0.6667, 0.5, 0.5511], ["C", 0.8333, 0.8333, 0.5511], ["C", 0.6667, 1.0, 0.5511], ["C", 0.8333, 0.3333, 0.5511], ["C", 0.0, 0.6667, 0.5511], ["C", 0.0, 0.1667, 0.5511], ["Si", 0.1667, 0.5, 0.5081], ["Si", 0.3333, 0.8333, 0.5081], ["Si", 0.1667, 1.0, 0.5081], ["Si", 0.3333, 0.3333, 0.5081], ["Si", 0.5, 0.6667, 0.5081], ["Si", 0.5, 0.1667, 0.5081], ["Si", 0.6667, 0.5, 0.5081], ["Si", 0.8333, 0.8333, 0.5081], ["Si", 0.6667, 1.0, 0.5081], ["Si", 0.8333, 0.3333, 0.5081], ["Si", 0.0, 0.6667, 0.5081], ["Si", 0.0, 0.1667, 0.5081], ["C", 0.1667, 0.6667, 0.4937], ["C", 0.3333, 0.0, 0.4937], ["C", 0.1667, 0.1667, 0.4937], ["C", 0.3333, 0.5, 0.4937], ["C", 0.5, 0.8333, 0.4937], ["C", 0.5, 0.3333, 0.4937], ["C", 0.6667, 0.6667, 0.4937], ["C", 0.8333, 0.0, 0.4937], ["C", 0.6667, 0.1667, 0.4937], ["C", 0.8333, 0.5, 0.4937], ["C", 0.0, 0.8333, 0.4937], ["C", 0.0, 0.3333, 0.4937], ["Si", 0.1667, 0.6667, 0.4509], ["Si", 0.3333, 0.0, 0.4509], ["Si", 0.1667, 0.1667, 0.4509], ["Si", 0.3333, 0.5, 0.4509], ["Si", 0.5, 0.8333, 0.4509], ["Si", 0.5, 0.3333, 0.4509], ["Si", 0.6667, 0.6667, 0.4509], ["Si", 0.8333, 0.0, 0.4509], ["Si", 0.6667, 0.1667, 0.4509], ["Si", 0.8333, 0.5, 0.4509], ["Si", 0.0, 0.8333, 0.4509], ["Si", 0.0, 0.3333, 0.4509], ["C", 1.0, 0.5, 0.4367], ["C", 0.1667, 0.8333, 0.4367], ["C", 0.0, 0.0, 0.4367], ["C", 0.1667, 0.3333, 0.4367], ["C", 0.3333, 0.6667, 0.4367], ["C", 0.3333, 0.1667, 0.4367], ["C", 0.5, 0.5, 0.4367], ["C", 0.6667, 0.8333, 0.4367], ["C", 0.5, 1.0, 0.4367], ["C", 0.6667, 0.3333, 0.4367], ["C", 0.8333, 0.6667, 0.4367], ["C", 0.8333, 0.1667, 0.4367], ["Si", 1.0, 0.5, 0.3937], ["Si", 0.1667, 0.8333, 0.3937], ["Si", 0.0, 0.0, 0.3937], ["Si", 0.1667, 0.3333, 0.3937], ["Si", 0.3333, 0.6667, 0.3937], ["Si", 0.3333, 0.1667, 0.3937], ["Si", 0.5, 0.5, 0.3937], ["Si", 0.6667, 0.8333, 0.3937], ["Si", 0.5, 1.0, 0.3937], ["Si", 0.6667, 0.3333, 0.3937], ["Si", 0.8333, 0.6667, 0.3937], ["Si", 0.8333, 0.1667, 0.3937], ["C", 0.1667, 0.6667, 0.3794], ["C", 0.3333, 0.0, 0.3794], ["C", 0.1667, 0.1667, 0.3794], ["C", 0.3333, 0.5, 0.3794], ["C", 0.5, 0.8333, 0.3794], ["C", 0.5, 0.3333, 0.3794], ["C", 0.6667, 0.6667, 0.3794], ["C", 0.8333, 0.0, 0.3794], ["C", 0.6667, 0.1667, 0.3794], ["C", 0.8333, 0.5, 0.3794], ["C", 0.0, 0.8333, 0.3794], ["C", 0.0, 0.3333, 0.3794], ["H", 0.1667, 0.6667, 0.3551], ["H", 0.3333, 0.0, 0.3551], ["H", 0.1667, 0.1667, 0.3551], ["H", 0.3333, 0.5, 0.3551], ["H", 0.5, 0.8333, 0.3551], ["H", 0.5, 0.3333, 0.3551], ["H", 0.6667, 0.6667, 0.3551], ["H", 0.8333, 0.0, 0.3551], ["H", 0.6667, 0.1667, 0.3551], ["H", 0.8333, 0.5, 0.3551], ["H", 0.0, 0.8333, 0.3551], ["H", 0.0, 0.3333, 0.3551], ["Si", 0.0073, 0.5079, 0.0007], ["Si", 0.1714, 0.8388, 0.9999], ["Si", 0.0041, 0.0055, 0.0003], ["Si", 0.1689, 0.3396, 0.0023], ["Si", 0.3369, 0.671, 0.9993], ["Si", 0.3348, 0.168, 0.0003], ["Si", 0.5009, 0.5025, 0.9996], ["Si", 0.672, 0.8398, 0.0007], ["Si", 0.5044, 0.9997, 0.9982], ["Si", 0.665, 0.3372, 0.9985], ["Si", 0.8378, 0.6727, 0.9989], ["Si", 0.8399, 0.1766, 0.9989], ["C", 0.1722, 0.6723, 0.0146], ["C", 0.3395, 0.0039, 0.0136], ["C", 0.1694, 0.1709, 0.0146], ["C", 0.3371, 0.5052, 0.0145], ["C", 0.5034, 0.8356, 0.0141], ["C", 0.5007, 0.3366, 0.0142], ["C", 0.6693, 0.6697, 0.0132], ["C", 0.8372, 0.0074, 0.0138], ["C", 0.6691, 0.1705, 0.0126], ["C", 0.8354, 0.5039, 0.0127], ["C", 0.0024, 0.8373, 0.0141], ["C", 0.0024, 0.3389, 0.015], ["Si", 0.1679, 0.6677, 0.0572], ["Si", 0.3349, 0.0007, 0.0568], ["Si", 0.1671, 0.167, 0.0574], ["Si", 0.3343, 0.5012, 0.0574], ["Si", 0.5003, 0.8338, 0.0571], ["Si", 0.5001, 0.3338, 0.0571], ["Si", 0.6671, 0.6669, 0.0569], ["Si", 0.8338, 0.0015, 0.057], ["Si", 0.6668, 0.1672, 0.0564], ["Si", 0.8335, 0.5007, 0.0566], ["Si", 0.0001, 0.8336, 0.057], ["Si", 0.9999, 0.334, 0.0576], ["C", 0.1667, 0.5, 0.0714], ["C", 0.3333, 0.8333, 0.0714], ["C", 0.1667, 1.0, 0.0714], ["C", 0.3333, 0.3333, 0.0714], ["C", 0.5, 0.6667, 0.0714], ["C", 0.5, 0.1667, 0.0714], ["C", 0.6667, 0.5, 0.0714], ["C", 0.8333, 0.8333, 0.0714], ["C", 0.6667, 1.0, 0.0714], ["C", 0.8333, 0.3333, 0.0714], ["C", 0.0, 0.6667, 0.0714], ["C", 0.0, 0.1667, 0.0714], ["Si", 0.1667, 0.5, 0.1144], ["Si", 0.3333, 0.8333, 0.1144], ["Si", 0.1667, 1.0, 0.1144], ["Si", 0.3333, 0.3333, 0.1144], ["Si", 0.5, 0.6667, 0.1144], ["Si", 0.5, 0.1667, 0.1144], ["Si", 0.6667, 0.5, 0.1144], ["Si", 0.8333, 0.8333, 0.1144], ["Si", 0.6667, 1.0, 0.1144], ["Si", 0.8333, 0.3333, 0.1144], ["Si", 0.0, 0.6667, 0.1144], ["Si", 0.0, 0.1667, 0.1144], ["C", 0.1667, 0.6667, 0.1287], ["C", 0.3333, 0.0, 0.1287], ["C", 0.1667, 0.1667, 0.1287], ["C", 0.3333, 0.5, 0.1287], ["C", 0.5, 0.8333, 0.1287], ["C", 0.5, 0.3333, 0.1287], ["C", 0.6667, 0.6667, 0.1287], ["C", 0.8333, 0.0, 0.1287], ["C", 0.6667, 0.1667, 0.1287], ["C", 0.8333, 0.5, 0.1287], ["C", 0.0, 0.8333, 0.1287], ["C", 0.0, 0.3333, 0.1287], ["Si", 0.1667, 0.6667, 0.1716], ["Si", 0.3333, 0.0, 0.1716], ["Si", 0.1667, 0.1667, 0.1716], ["Si", 0.3333, 0.5, 0.1716], ["Si", 0.5, 0.8333, 0.1716], ["Si", 0.5, 0.3333, 0.1716], ["Si", 0.6667, 0.6667, 0.1716], ["Si", 0.8333, 0.0, 0.1716], ["Si", 0.6667, 0.1667, 0.1716], ["Si", 0.8333, 0.5, 0.1716], ["Si", 0.0, 0.8333, 0.1716], ["Si", 0.0, 0.3333, 0.1716], ["C", 1.0, 0.5, 0.1857], ["C", 0.1667, 0.8333, 0.1857], ["C", 0.0, 0.0, 0.1857], ["C", 0.1667, 0.3333, 0.1857], ["C", 0.3333, 0.6667, 0.1857], ["C", 0.3333, 0.1667, 0.1857], ["C", 0.5, 0.5, 0.1857], ["C", 0.6667, 0.8333, 0.1857], ["C", 0.5, 1.0, 0.1857], ["C", 0.6667, 0.3333, 0.1857], ["C", 0.8333, 0.6667, 0.1857], ["C", 0.8333, 0.1667, 0.1857], ["Si", 1.0, 0.5, 0.2288], ["Si", 0.1667, 0.8333, 0.2288], ["Si", 0.0, 0.0, 0.2288], ["Si", 0.1667, 0.3333, 0.2288], ["Si", 0.3333, 0.6667, 0.2288], ["Si", 0.3333, 0.1667, 0.2288], ["Si", 0.5, 0.5, 0.2288], ["Si", 0.6667, 0.8333, 0.2288], ["Si", 0.5, 1.0, 0.2288], ["Si", 0.6667, 0.3333, 0.2288], ["Si", 0.8333, 0.6667, 0.2288], ["Si", 0.8333, 0.1667, 0.2288], ["C", 0.1667, 0.6667, 0.2431], ["C", 0.3333, 0.0, 0.2431], ["C", 0.1667, 0.1667, 0.2431], ["C", 0.3333, 0.5, 0.2431], ["C", 0.5, 0.8333, 0.2431], ["C", 0.5, 0.3333, 0.2431], ["C", 0.6667, 0.6667, 0.2431], ["C", 0.8333, 0.0, 0.2431], ["C", 0.6667, 0.1667, 0.2431], ["C", 0.8333, 0.5, 0.2431], ["C", 0.0, 0.8333, 0.2431], ["C", 0.0, 0.3333, 0.2431], ["H", 0.1667, 0.6667, 0.2674], ["H", 0.3333, 0.0, 0.2674], ["H", 0.1667, 0.1667, 0.2674], ["H", 0.3333, 0.5, 0.2674], ["H", 0.5, 0.8333, 0.2674], ["H", 0.5, 0.3333, 0.2674], ["H", 0.6667, 0.6667, 0.2674], ["H", 0.8333, 0.0, 0.2674], ["H", 0.6667, 0.1667, 0.2674], ["H", 0.8333, 0.5, 0.2674], ["H", 0.0, 0.8333, 0.2674], ["H", 0.0, 0.3333, 0.2674], ["Zr", 0.341, 0.9863, 0.8027], ["O", 0.1728, 0.8407, 0.9637], ["Zr", 0.8615, 0.8694, 0.9329], ["O", 0.4543, 0.3779, 0.9032], ["O", 0.8469, 0.6617, 0.6603], ["O", 0.1269, 0.3917, 0.8493], ["Zr", 0.949, 0.2387, 0.6976], ["O", 0.1136, 0.075, 0.8556], ["O", 0.7059, 0.4727, 0.8727], ["O", 0.4188, 0.6697, 0.7192], ["O", 0.9285, 0.8876, 0.7717], ["O", 0.0078, 0.1359, 0.7301], ["O", 0.6819, 0.8458, 0.9629], ["O", 0.9344, 0.7693, 0.9033], ["O", 0.5569, 0.0914, 0.7849], ["Zr", 0.9574, 0.8409, 0.6889], ["O", 0.5241, 0.1678, 0.8948], ["O", 0.5992, 0.9698, 0.9047], ["O", 0.9867, 0.6845, 0.7166], ["O", 0.3527, 0.1722, 0.6593], ["Zr", 0.7801, 0.9235, 0.7495], ["O", 0.4908, 0.4918, 0.9615], ["O", 0.4317, 0.1138, 0.8401], ["O", 0.0007, 0.006, 0.9632], ["O", 0.8173, 0.3077, 0.7156], ["Zr", 0.2643, 0.3961, 0.815], ["O", 0.2746, 0.0788, 0.7681], ["Y", 0.6809, 0.5183, 0.9248], ["O", 0.3227, 0.6126, 0.8157], ["O", 0.4228, 0.3885, 0.8343], ["Y", 0.6048, 0.134, 0.7365], ["O", 0.8439, 0.4493, 0.9184], ["O", 0.6803, 0.4799, 0.7138], ["O", 0.1086, 0.5378, 0.9003], ["O", 0.8381, 0.6807, 0.9608], ["O", 0.13, 0.1998, 0.7946], ["Zr", 0.7127, 0.113, 0.8164], ["O", 0.4612, 0.1835, 0.7131], ["Zr", 0.3207, 0.0019, 0.6888], ["O", 0.7009, 0.01, 0.7168], ["O", 0.3495, 0.676, 0.9617], ["O", 0.884, 0.0029, 0.8996], ["O", 0.9914, 0.9968, 0.6591], ["O", 0.4162, 0.9247, 0.7163], ["O", 0.1473, 0.3308, 0.6606], ["O", 0.2839, 0.8332, 0.8395], ["O", 0.8358, 0.1638, 0.6593], ["O", 0.8004, 0.8171, 0.7145], ["Zr", 0.226, 0.6294, 0.8574], ["O", 0.8676, 0.8273, 0.843], ["O", 0.1094, 0.4323, 0.7126], ["Zr", 0.0255, 0.1852, 0.8744], ["O", 0.2207, 0.8754, 0.8925], ["O", 0.2784, 0.7992, 0.7738], ["Zr", 0.2885, 0.4944, 0.691], ["O", 0.3452, 0.6727, 0.6608], ["Zr", 0.5104, 0.7947, 0.9321], ["Zr", 0.512, 0.3629, 0.6896], ["O", 0.647, 0.7274, 0.9116], ["Y", 0.7049, 0.8663, 0.868], ["O", 0.5189, 0.9868, 0.9609], ["Y", 0.6711, 0.1773, 0.9311], ["Zr", 0.377, 0.6748, 0.7679], ["Y", 0.0941, 0.8356, 0.7557], ["O", 0.3939, 0.7358, 0.8864], ["Zr", 0.067, 0.8436, 0.8589], ["O", 0.8274, 0.0699, 0.7849], ["O", 0.4712, 0.4928, 0.6602], ["Zr", 0.9726, 0.9982, 0.8121], ["O", 0.8571, 0.2027, 0.9612], ["O", 0.4823, 0.981, 0.6598], ["O", 0.8664, 0.0789, 0.8417], ["O", 0.0283, 0.5175, 0.9636], ["O", 0.1607, 0.8498, 0.6599], ["O", 0.147, 0.9737, 0.7145], ["Zr", 0.0262, 0.3721, 0.9324], ["O", 0.1157, 0.9055, 0.8122], ["Zr", 0.8769, 0.4321, 0.8729], ["Zr", 0.5095, 0.3106, 0.8641], ["O", 0.8869, 0.2573, 0.8961], ["Zr", 0.3196, 0.3198, 0.9385], ["Zr", 0.8585, 0.4986, 0.6943], ["Zr", 0.529, 0.8487, 0.6905], ["O", 0.3254, 0.1712, 0.9629], ["O", 0.6559, 0.8356, 0.6589], ["O", 0.5774, 0.9504, 0.8427], ["O", 0.5834, 0.7963, 0.7704], ["O", 0.1713, 0.3522, 0.9648], ["O", 0.6687, 0.356, 0.6602], ["Y", 0.0693, 0.7, 0.9281], ["O", 0.3305, 0.3472, 0.7136], ["O", 0.649, 0.3366, 0.9615], ["O", 0.7711, 0.2958, 0.838], ["Zr", 0.2065, 0.2168, 0.7496], ["O", 0.3018, 0.4452, 0.7689], ["Zr", 0.4326, 0.9644, 0.875], ["O", 0.1521, 0.2923, 0.9107], ["O", 0.0236, 0.6263, 0.8536], ["O", 0.9825, 0.4857, 0.66]]}, "structure_after_r2scan": {"lattice_angstrom": [[9.228, 5.328, 0.0], [-9.228, 5.328, 0.0], [0.0, 0.0, 44.027]], "sites_fractional": [["Si", 0.9947, 0.4941, 0.623], ["Si", 0.1615, 0.8326, 0.6226], ["Si", 0.9959, 0.9982, 0.6223], ["Si", 0.1591, 0.3295, 0.6231], ["Si", 0.3322, 0.6662, 0.6233], ["Si", 0.3335, 0.166, 0.6219], ["Si", 0.4926, 0.4981, 0.6229], ["Si", 0.6648, 0.8325, 0.6222], ["Si", 0.4963, 0.9957, 0.6221], ["Si", 0.6651, 0.3347, 0.6228], ["Si", 0.8321, 0.6625, 0.6225], ["Si", 0.8302, 0.1635, 0.6226], ["C", 0.1637, 0.665, 0.6099], ["C", 0.3305, 0.9977, 0.6082], ["C", 0.1652, 0.1656, 0.6091], ["C", 0.3275, 0.4978, 0.6088], ["C", 0.4974, 0.831, 0.6079], ["C", 0.4983, 0.3341, 0.6083], ["C", 0.6639, 0.6635, 0.6095], ["C", 0.8307, 0.9983, 0.6078], ["C", 0.663, 0.1654, 0.6093], ["C", 0.8315, 0.4978, 0.6079], ["C", 0.9961, 0.8313, 0.6081], ["C", 0.9961, 0.3303, 0.6079], ["Si", 0.1662, 0.6663, 0.566], ["Si", 0.3327, 0.9994, 0.5653], ["Si", 0.1663, 0.1666, 0.5656], ["Si", 0.332, 0.4995, 0.5656], ["Si", 0.4993, 0.8328, 0.5652], ["Si", 0.4999, 0.3338, 0.5654], ["Si", 0.6662, 0.6659, 0.5658], ["Si", 0.8329, 0.9997, 0.5653], ["Si", 0.666, 0.1665, 0.5657], ["Si", 0.833, 0.4995, 0.5653], ["Si", 0.9991, 0.8328, 0.5653], ["Si", 0.9993, 0.3328, 0.5654], ["C", 0.1667, 0.5, 0.5511], ["C", 0.3333, 0.8333, 0.5511], ["C", 0.1667, 1.0, 0.5511], ["C", 0.3333, 0.3333, 0.5511], ["C", 0.5, 0.6667, 0.5511], ["C", 0.5, 0.1667, 0.5511], ["C", 0.6667, 0.5, 0.5511], ["C", 0.8333, 0.8333, 0.5511], ["C", 0.6667, 1.0, 0.5511], ["C", 0.8333, 0.3333, 0.5511], ["C", 0.0, 0.6667, 0.5511], ["C", 0.0, 0.1667, 0.5511], ["Si", 0.1667, 0.5, 0.5081], ["Si", 0.3333, 0.8333, 0.5081], ["Si", 0.1667, 1.0, 0.5081], ["Si", 0.3333, 0.3333, 0.5081], ["Si", 0.5, 0.6667, 0.5081], ["Si", 0.5, 0.1667, 0.5081], ["Si", 0.6667, 0.5, 0.5081], ["Si", 0.8333, 0.8333, 0.5081], ["Si", 0.6667, 1.0, 0.5081], ["Si", 0.8333, 0.3333, 0.5081], ["Si", 0.0, 0.6667, 0.5081], ["Si", 0.0, 0.1667, 0.5081], ["C", 0.1667, 0.6667, 0.4937], ["C", 0.3333, 0.0, 0.4937], ["C", 0.1667, 0.1667, 0.4937], ["C", 0.3333, 0.5, 0.4937], ["C", 0.5, 0.8333, 0.4937], ["C", 0.5, 0.3333, 0.4937], ["C", 0.6667, 0.6667, 0.4937], ["C", 0.8333, 0.0, 0.4937], ["C", 0.6667, 0.1667, 0.4937], ["C", 0.8333, 0.5, 0.4937], ["C", 0.0, 0.8333, 0.4937], ["C", 0.0, 0.3333, 0.4937], ["Si", 0.1667, 0.6667, 0.4509], ["Si", 0.3333, 0.0, 0.4509], ["Si", 0.1667, 0.1667, 0.4509], ["Si", 0.3333, 0.5, 0.4509], ["Si", 0.5, 0.8333, 0.4509], ["Si", 0.5, 0.3333, 0.4509], ["Si", 0.6667, 0.6667, 0.4509], ["Si", 0.8333, 0.0, 0.4509], ["Si", 0.6667, 0.1667, 0.4509], ["Si", 0.8333, 0.5, 0.4509], ["Si", 0.0, 0.8333, 0.4509], ["Si", 0.0, 0.3333, 0.4509], ["C", 1.0, 0.5, 0.4367], ["C", 0.1667, 0.8333, 0.4367], ["C", 0.0, 0.0, 0.4367], ["C", 0.1667, 0.3333, 0.4367], ["C", 0.3333, 0.6667, 0.4367], ["C", 0.3333, 0.1667, 0.4367], ["C", 0.5, 0.5, 0.4367], ["C", 0.6667, 0.8333, 0.4367], ["C", 0.5, 1.0, 0.4367], ["C", 0.6667, 0.3333, 0.4367], ["C", 0.8333, 0.6667, 0.4367], ["C", 0.8333, 0.1667, 0.4367], ["Si", 1.0, 0.5, 0.3937], ["Si", 0.1667, 0.8333, 0.3937], ["Si", 0.0, 0.0, 0.3937], ["Si", 0.1667, 0.3333, 0.3937], ["Si", 0.3333, 0.6667, 0.3937], ["Si", 0.3333, 0.1667, 0.3937], ["Si", 0.5, 0.5, 0.3937], ["Si", 0.6667, 0.8333, 0.3937], ["Si", 0.5, 1.0, 0.3937], ["Si", 0.6667, 0.3333, 0.3937], ["Si", 0.8333, 0.6667, 0.3937], ["Si", 0.8333, 0.1667, 0.3937], ["C", 0.1667, 0.6667, 0.3794], ["C", 0.3333, 0.0, 0.3794], ["C", 0.1667, 0.1667, 0.3794], ["C", 0.3333, 0.5, 0.3794], ["C", 0.5, 0.8333, 0.3794], ["C", 0.5, 0.3333, 0.3794], ["C", 0.6667, 0.6667, 0.3794], ["C", 0.8333, 0.0, 0.3794], ["C", 0.6667, 0.1667, 0.3794], ["C", 0.8333, 0.5, 0.3794], ["C", 0.0, 0.8333, 0.3794], ["C", 0.0, 0.3333, 0.3794], ["H", 0.1667, 0.6667, 0.3551], ["H", 0.3333, 0.0, 0.3551], ["H", 0.1667, 0.1667, 0.3551], ["H", 0.3333, 0.5, 0.3551], ["H", 0.5, 0.8333, 0.3551], ["H", 0.5, 0.3333, 0.3551], ["H", 0.6667, 0.6667, 0.3551], ["H", 0.8333, 0.0, 0.3551], ["H", 0.6667, 0.1667, 0.3551], ["H", 0.8333, 0.5, 0.3551], ["H", 0.0, 0.8333, 0.3551], ["H", 0.0, 0.3333, 0.3551], ["Si", 0.0073, 0.5043, 0.0002], ["Si", 0.1698, 0.836, 0.9998], ["Si", 0.003, 0.0018, 0.0003], ["Si", 0.1688, 0.3364, 0.0021], ["Si", 0.3365, 0.6685, 0.9993], ["Si", 0.3344, 0.1655, 0.0005], ["Si", 0.5007, 0.4997, 0.9996], ["Si", 0.6722, 0.8364, 0.0007], ["Si", 0.5039, 0.9966, 0.9983], ["Si", 0.6645, 0.3334, 0.9985], ["Si", 0.8367, 0.668, 0.9993], ["Si", 0.8393, 0.173, 0.9993], ["C", 0.1714, 0.6698, 0.0143], ["C", 0.3385, 0.001, 0.0135], ["C", 0.1685, 0.1679, 0.0145], ["C", 0.3367, 0.5027, 0.0143], ["C", 0.5035, 0.8328, 0.0141], ["C", 0.5006, 0.3342, 0.0142], ["C", 0.6689, 0.6668, 0.0134], ["C", 0.8368, 0.0045, 0.0139], ["C", 0.6687, 0.1678, 0.0127], ["C", 0.8356, 0.5002, 0.0127], ["C", 0.0015, 0.8342, 0.0142], ["C", 0.0026, 0.3363, 0.0149], ["Si", 0.1677, 0.6673, 0.057], ["Si", 0.3347, 0.0002, 0.0567], ["Si", 0.1668, 0.1666, 0.0573], ["Si", 0.3342, 0.5009, 0.0572], ["Si", 0.5003, 0.8332, 0.057], ["Si", 0.5001, 0.3335, 0.057], ["Si", 0.6668, 0.6663, 0.0569], ["Si", 0.8337, 0.0011, 0.057], ["Si", 0.6667, 0.1667, 0.0564], ["Si", 0.8336, 0.5, 0.0565], ["Si", 1.0, 0.8331, 0.057], ["Si", 1.0, 0.3337, 0.0575], ["C", 0.1667, 0.5, 0.0714], ["C", 0.3333, 0.8333, 0.0714], ["C", 0.1667, 1.0, 0.0714], ["C", 0.3333, 0.3333, 0.0714], ["C", 0.5, 0.6667, 0.0714], ["C", 0.5, 0.1667, 0.0714], ["C", 0.6667, 0.5, 0.0714], ["C", 0.8333, 0.8333, 0.0714], ["C", 0.6667, 1.0, 0.0714], ["C", 0.8333, 0.3333, 0.0714], ["C", 0.0, 0.6667, 0.0714], ["C", 0.0, 0.1667, 0.0714], ["Si", 0.1667, 0.5, 0.1144], ["Si", 0.3333, 0.8333, 0.1144], ["Si", 0.1667, 1.0, 0.1144], ["Si", 0.3333, 0.3333, 0.1144], ["Si", 0.5, 0.6667, 0.1144], ["Si", 0.5, 0.1667, 0.1144], ["Si", 0.6667, 0.5, 0.1144], ["Si", 0.8333, 0.8333, 0.1144], ["Si", 0.6667, 1.0, 0.1144], ["Si", 0.8333, 0.3333, 0.1144], ["Si", 0.0, 0.6667, 0.1144], ["Si", 0.0, 0.1667, 0.1144], ["C", 0.1667, 0.6667, 0.1287], ["C", 0.3333, 0.0, 0.1287], ["C", 0.1667, 0.1667, 0.1287], ["C", 0.3333, 0.5, 0.1287], ["C", 0.5, 0.8333, 0.1287], ["C", 0.5, 0.3333, 0.1287], ["C", 0.6667, 0.6667, 0.1287], ["C", 0.8333, 0.0, 0.1287], ["C", 0.6667, 0.1667, 0.1287], ["C", 0.8333, 0.5, 0.1287], ["C", 0.0, 0.8333, 0.1287], ["C", 0.0, 0.3333, 0.1287], ["Si", 0.1667, 0.6667, 0.1716], ["Si", 0.3333, 0.0, 0.1716], ["Si", 0.1667, 0.1667, 0.1716], ["Si", 0.3333, 0.5, 0.1716], ["Si", 0.5, 0.8333, 0.1716], ["Si", 0.5, 0.3333, 0.1716], ["Si", 0.6667, 0.6667, 0.1716], ["Si", 0.8333, 0.0, 0.1716], ["Si", 0.6667, 0.1667, 0.1716], ["Si", 0.8333, 0.5, 0.1716], ["Si", 0.0, 0.8333, 0.1716], ["Si", 0.0, 0.3333, 0.1716], ["C", 1.0, 0.5, 0.1857], ["C", 0.1667, 0.8333, 0.1857], ["C", 0.0, 0.0, 0.1857], ["C", 0.1667, 0.3333, 0.1857], ["C", 0.3333, 0.6667, 0.1857], ["C", 0.3333, 0.1667, 0.1857], ["C", 0.5, 0.5, 0.1857], ["C", 0.6667, 0.8333, 0.1857], ["C", 0.5, 1.0, 0.1857], ["C", 0.6667, 0.3333, 0.1857], ["C", 0.8333, 0.6667, 0.1857], ["C", 0.8333, 0.1667, 0.1857], ["Si", 1.0, 0.5, 0.2288], ["Si", 0.1667, 0.8333, 0.2288], ["Si", 0.0, 0.0, 0.2288], ["Si", 0.1667, 0.3333, 0.2288], ["Si", 0.3333, 0.6667, 0.2288], ["Si", 0.3333, 0.1667, 0.2288], ["Si", 0.5, 0.5, 0.2288], ["Si", 0.6667, 0.8333, 0.2288], ["Si", 0.5, 1.0, 0.2288], ["Si", 0.6667, 0.3333, 0.2288], ["Si", 0.8333, 0.6667, 0.2288], ["Si", 0.8333, 0.1667, 0.2288], ["C", 0.1667, 0.6667, 0.2431], ["C", 0.3333, 0.0, 0.2431], ["C", 0.1667, 0.1667, 0.2431], ["C", 0.3333, 0.5, 0.2431], ["C", 0.5, 0.8333, 0.2431], ["C", 0.5, 0.3333, 0.2431], ["C", 0.6667, 0.6667, 0.2431], ["C", 0.8333, 0.0, 0.2431], ["C", 0.6667, 0.1667, 0.2431], ["C", 0.8333, 0.5, 0.2431], ["C", 0.0, 0.8333, 0.2431], ["C", 0.0, 0.3333, 0.2431], ["H", 0.1667, 0.6667, 0.2674], ["H", 0.3333, 0.0, 0.2674], ["H", 0.1667, 0.1667, 0.2674], ["H", 0.3333, 0.5, 0.2674], ["H", 0.5, 0.8333, 0.2674], ["H", 0.5, 0.3333, 0.2674], ["H", 0.6667, 0.6667, 0.2674], ["H", 0.8333, 0.0, 0.2674], ["H", 0.6667, 0.1667, 0.2674], ["H", 0.8333, 0.5, 0.2674], ["H", 0.0, 0.8333, 0.2674], ["H", 0.0, 0.3333, 0.2674], ["Zr", 0.3478, 0.9658, 0.8025], ["O", 0.1684, 0.8364, 0.9635], ["Zr", 0.8641, 0.8547, 0.9334], ["O", 0.4592, 0.3631, 0.9032], ["O", 0.8454, 0.6587, 0.6602], ["O", 0.1324, 0.3728, 0.8477], ["Zr", 0.955, 0.2386, 0.6961], ["O", 0.1202, 0.063, 0.8537], ["O", 0.7095, 0.4544, 0.8724], ["O", 0.425, 0.6655, 0.7195], ["O", 0.9485, 0.8878, 0.7691], ["O", 0.0051, 0.1235, 0.7271], ["O", 0.684, 0.8392, 0.9628], ["O", 0.9342, 0.7467, 0.904], ["O", 0.564, 0.0711, 0.7847], ["Zr", 0.955, 0.8357, 0.6888], ["O", 0.5246, 0.1508, 0.8944], ["O", 0.6026, 0.9565, 0.9051], ["O", 0.986, 0.6786, 0.7154], ["O", 0.3527, 0.1684, 0.6593], ["Zr", 0.7839, 0.9124, 0.7494], ["O", 0.4914, 0.4894, 0.9614], ["O", 0.4384, 0.0962, 0.8398], ["O", 0.9977, 0.9978, 0.9632], ["O", 0.8159, 0.2991, 0.7148], ["Zr", 0.2719, 0.3796, 0.8128], ["O", 0.2832, 0.0476, 0.7671], ["Y", 0.6878, 0.5058, 0.9245], ["O", 0.3359, 0.5985, 0.8174], ["O", 0.4272, 0.3675, 0.8328], ["Y", 0.6021, 0.1273, 0.7366], ["O", 0.8407, 0.4215, 0.9183], ["O", 0.6761, 0.469, 0.7143], ["O", 0.1064, 0.52, 0.8996], ["O", 0.8348, 0.67, 0.9613], ["O", 0.1463, 0.1821, 0.7902], ["Zr", 0.7202, 0.0963, 0.8165], ["O", 0.4523, 0.1757, 0.7141], ["Zr", 0.3215, 0.9957, 0.6878], ["O", 0.6919, 0.9957, 0.7189], ["O", 0.3485, 0.6734, 0.9616], ["O", 0.8949, 0.9867, 0.8991], ["O", 0.9902, 0.9927, 0.6594], ["O", 0.411, 0.9166, 0.7158], ["O", 0.1459, 0.3291, 0.6607], ["O", 0.2903, 0.8141, 0.8394], ["O", 0.8322, 0.1589, 0.6593], ["O", 0.7937, 0.8045, 0.7137], ["Zr", 0.2309, 0.6113, 0.857], ["O", 0.8747, 0.8127, 0.8417], ["O", 0.1099, 0.4321, 0.7126], ["Zr", 0.0325, 0.172, 0.8741], ["O", 0.2241, 0.8666, 0.8916], ["O", 0.2827, 0.778, 0.7746], ["Zr", 0.2896, 0.4915, 0.6918], ["O", 0.3442, 0.6681, 0.6612], ["Zr", 0.5132, 0.7823, 0.932], ["Zr", 0.5076, 0.3553, 0.6895], ["O", 0.6519, 0.7153, 0.9116], ["Y", 0.7149, 0.851, 0.8676], ["O", 0.5187, 0.9817, 0.9612], ["Y", 0.6691, 0.1655, 0.9313], ["Zr", 0.3914, 0.663, 0.7693], ["Y", 0.1021, 0.8141, 0.7556], ["O", 0.3904, 0.7195, 0.8881], ["Zr", 0.0679, 0.8248, 0.8577], ["O", 0.84, 0.0571, 0.7854], ["O", 0.4697, 0.4875, 0.6606], ["Zr", 0.9848, 0.9892, 0.811], ["O", 0.8558, 0.1955, 0.9615], ["O", 0.4822, 0.9786, 0.6599], ["O", 0.8736, 0.0625, 0.8414], ["O", 0.0293, 0.5098, 0.963], ["O", 0.1576, 0.8466, 0.6601], ["O", 0.1481, 0.9736, 0.7155], ["Zr", 0.0231, 0.3573, 0.9324], ["O", 0.1196, 0.8847, 0.8118], ["Zr", 0.881, 0.4151, 0.8726], ["Zr", 0.512, 0.2938, 0.8638], ["O", 0.8906, 0.2391, 0.8952], ["Zr", 0.324, 0.3164, 0.9383], ["Zr", 0.8536, 0.4899, 0.6937], ["Zr", 0.5294, 0.8429, 0.6907], ["O", 0.3255, 0.168, 0.9631], ["O", 0.6559, 0.8325, 0.659], ["O", 0.5853, 0.9341, 0.8431], ["O", 0.6006, 0.7812, 0.7725], ["O", 0.1714, 0.345, 0.9645], ["O", 0.6666, 0.3524, 0.6603], ["Y", 0.0847, 0.6947, 0.9277], ["O", 0.3222, 0.3333, 0.7132], ["O", 0.6486, 0.3293, 0.9615], ["O", 0.7802, 0.2807, 0.8373], ["Zr", 0.2002, 0.1694, 0.7445], ["O", 0.316, 0.4486, 0.7692], ["Zr", 0.4368, 0.9483, 0.8747], ["O", 0.1552, 0.2819, 0.9104], ["O", 0.0279, 0.6096, 0.8527], ["O", 0.9796, 0.4789, 0.66]]}, "definitions": "The barrier for holes is the channel's valence edge less the insulator's, and that for electrons is the insulator's conduction edge less the channel's. By our own rule, the glass's valence edge passes over one filled level for every 20 anions, which in oxides usually puts it 0.2 to 0.7 eV under the highest, and with nitrogen can put it further. Its conduction edge passes over up to as many empty levels that are spread over fewer than ten atoms.", "run_times": ["r²SCAN and HSE06 on the channel's crystal (8 atoms): 8 s on 16 vCPUs (Intel Xeon).", "melt, quench and vibrations of the glass with PET-MAD, 6 runs (87 atoms): 726 to 2,023 s each on 4 vCPUs (AMD EPYC, Intel Xeon).", "r²SCAN relaxation of the glass in the DFT code, 6 runs (87 atoms): 100 to 357 s each on 16 vCPUs (AMD EPYC, Intel Xeon).", "levels of the glass in the DFT code, once with HSE06 and twice with dielectric-dependent PBE0, 6 runs (87 atoms): 132 to 382 s each on 16 vCPUs (AMD EPYC).", "melt and quench of the insulator on the channel with PET-MAD, 10 runs (267 atoms): 751 to 1,616 s each on 16 vCPUs (AMD EPYC, Intel Xeon).", "r²SCAN relaxation of the stack in the DFT code, 10 runs (363 atoms): 174 to 287 s each on 16 vCPUs (AMD EPYC, Intel Xeon)."]}